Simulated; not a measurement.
{"material": "amorphous Sb₅Se₈₇Te₈", "family": "infrared chalcogenide glasses", "design": {"base": "Se", "second": "Te", "second_percent": 8, "third": "Sb", "third_percent": 5, "fourth": null, "fourth_percent": 0}, "nominal_atomic_percent": {"Sb": 5.0, "Se": 87.0, "Te": 8.0}, "method": "One cell of this glass, which learned potentials quenched from the melt and DFT then relaxed. One cell's values scatter about the glass's. The melts were cooled under a load, which was chosen to bring six trial glasses near their measured densities. So fast a quench leaves more disorder than a real glass has, and the composition may really crystallise or unmix. VASP then calculated the cells in r²SCAN+rVV10 at one k-point, without spin. A cell counts as relaxed if no force is over 0.15 eV/Å. A learned potential proposes how the ions follow a strain or a field, and directions in which it slides are pinned. That can leave one cell's modulus a fifth too high. The moduli are Voigt's averages, an upper bound. Neighbours are counted within 0.4 Å of the sum of their covalent radii but not across four-membered rings, and their means are over the atoms. The mean bond length averages each kind of bond's median. The formation energy is from the elements' crystals and molecules, whose runs had their own cutoff and k-meshes, with no correction. The electrons' responses are plain r²SCAN's. The spectrum is of independent electrons on a finer mesh, with the empty bands raised by HSE06's shift. Tauc's line is fitted where α is 100,000 to 400,000 per cm. The index is at 1550 nm, from that spectrum alone. The index leaves out the defects' absorption, below the Tauc gap or under 0.25 eV in r²SCAN. A nearly gapless cell's index can be a fifth from the others'.", "check_against_measurements": {"summary": "Against measurements on chalcogenide films and glasses, this method's mean error, and its root-mean-square error in a change, were: density 3% low and 4% (32 cases, and 1 with no value); Young's modulus 14% low and 20% (32 cases); index 7% high and 11% (18 cases); dielectric constant κ 4% high and 24% (8 cases, and 2 with no value); Tauc gap 22% low and 29% (27 cases). Over amorphous materials of all sorts, they were 1% high and 2% for 50 bond lengths, and 1% high and 13% for 53 coordination numbers. Between like materials the Tauc gap did no better than predicting no change. There were too few cases to judge dielectric constant κ. No formation energy or thermal conductivity was compared.", "properties": {"density": {"bar": "met", "least_change_taken_as_resolved": "10%"}, "Young's modulus": {"bar": "missed, with an error in a change of 20%, against a bar of 13% and 44% for predicting no change", "least_change_taken_as_resolved": "22%"}, "refractive index": {"bar": "missed, with an error in a change of 11%, against a bar of 3.5% and 22% for predicting no change", "least_change_taken_as_resolved": "13%"}, "mean bond length": {"bar": "missed, with an error in a change of 2.7% among films, against a bar of 2% and 22% for predicting no change", "least_change_taken_as_resolved": "4%"}, "mean coordination number": {"bar": "missed, with an error in a change of 13% (15% among films), against a bar of 10% and 69% for predicting no change", "least_change_taken_as_resolved": "17%"}}, "failed": {"Tauc gap, between like materials": "an error in a change of 29%, against a bar of 9% and 24% for predicting no change"}}, "atoms_in_the_cell": {"Sb": 4, "Se": 85, "Te": 8}, "density_g_per_cm3": 4.483, "youngs_modulus_gpa": 12.699, "mean_coordination": 2.124, "mean_bond_length_angstrom": 2.431, "formation_energy_ev_per_atom": 0.068, "bulk_modulus_gpa": 12.032, "shear_modulus_gpa": 4.795, "failures": [], "structure_from_the_learned_potential": {"cubic_cell_side_angstrom": 14.522, "positions_angstrom": {"Sb": [[4.557, 7.66, 11.887], [14.084, 11.091, 1.233], [1.962, 14.172, 9.779], [2.74, 12.701, 13.399]], "Se": [[3.491, 5.366, 11.288], [10.742, 2.881, 1.675], [2.019, 8.301, 4.165], [7.679, 12.416, 1.085], [7.047, 6.893, 3.086], [3.965, 0.6, 12.1], [9.874, 9.353, 2.031], [11.248, 1.411, 8.505], [11.885, 10.061, 7.175], [3.814, 8.599, 9.56], [14.347, 2.146, 5.876], [3.19, 6.519, 0.525], [13.332, 8.226, 7.156], [1.013, 2.744, 9.342], [11.622, 6.193, 14.331], [6.964, 6.952, 11.176], [9.36, 5.29, 5.892], [3.454, 4.201, 0.666], [5.724, 13.544, 11.929], [7.673, 0.037, 11.165], [12.969, 5.155, 4.912], [11.83, 11.958, 10.412], [7.546, 9.129, 13.499], [13.71, 8.559, 1.951], [3.206, 11.772, 2.461], [7.743, 14.268, 3.972], [3.426, 0.865, 3.125], [11.388, 1.285, 10.844], [6.512, 8.794, 7.113], [8.359, 8.907, 5.723], [0.788, 14.208, 14.413], [8.695, 3.209, 10.959], [1.701, 10.355, 14.475], [0.107, 6.666, 10.646], [4.274, 8.267, 5.212], [12.351, 11.397, 3.975], [5.212, 6.285, 4.445], [0.926, 6.695, 14.407], [6.667, 6.495, 0.801], [11.175, 12.808, 0.253], [4.25, 2.57, 5.524], [7.896, 1.479, 5.627], [4.177, 13.846, 8.348], [13.404, 0.036, 11.209], [11.688, 8.503, 3.196], [10.554, 6.545, 7.485], [3.538, 2.607, 9.194], [11.01, 2.369, 13.851], [10.837, 0.975, 2.897], [11.454, 5.067, 9.039], [2.365, 3.787, 2.707], [8.004, 4.631, 0.238], [6.886, 3.413, 9.379], [0.398, 3.905, 7.503], [11.064, 3.814, 5.205], [5.065, 10.677, 9.924], [0.151, 3.32, 2.095], [7.581, 0.076, 8.746], [10.88, 10.092, 9.319], [6.409, 3.066, 4.769], [9.487, 14.226, 14.083], [9.886, 5.168, 10.817], [6.324, 10.691, 2.081], [9.026, 11.17, 5.76], [0.845, 7.997, 12.429], [4.143, 0.781, 0.882], [6.483, 1.151, 0.774], [6.696, 2.949, 13.804], [11.49, 9.729, 13.416], [3.966, 13.245, 4.12], [1.811, 11.918, 11.06], [2.171, 6.21, 9.56], [13.149, 0.466, 3.428], [13.537, 5.285, 2.632], [0.933, 9.075, 7.654], [1.317, 0.426, 6.317], [1.423, 10.05, 5.544], [0.351, 1.205, 12.675], [4.027, 3.994, 7.441], [10.89, 7.618, 12.555], [12.375, 13.493, 5.03], [4.161, 11.587, 7.888], [0.941, 12.171, 3.124], [0.424, 13.324, 7.767], [5.546, 9.766, 0.045]], "Te": [[9.864, 13.819, 8.021], [13.38, 10.722, 12.026], [6.756, 5.928, 8.87], [7.673, 10.377, 9.479], [12.823, 4.196, 13.386], [8.151, 11.238, 12.118], [6.713, 12.307, 5.161], [10.043, 11.97, 2.485]]}}, "structure_relaxed_by_dft": {"cubic_cell_side_angstrom": 14.494, "positions_angstrom": {"Sb": [[4.56, 7.71, 12.029], [14.275, 10.922, 1.266], [1.916, 13.891, 9.838], [2.961, 12.506, 13.399]], "Se": [[3.591, 5.305, 11.585], [10.09, 2.887, 1.61], [2.156, 8.454, 4.021], [7.683, 12.672, 1.273], [7.199, 6.504, 3.213], [3.93, 0.379, 12.109], [10.011, 9.447, 1.996], [11.523, 1.102, 8.504], [12.062, 9.827, 6.913], [3.674, 8.317, 9.648], [14.391, 1.918, 6.014], [3.096, 6.457, 0.765], [13.448, 7.939, 6.985], [0.955, 2.593, 9.586], [11.68, 6.122, 14.418], [6.994, 7.073, 11.367], [8.878, 5.445, 6.076], [3.355, 4.131, 1.052], [5.862, 13.468, 11.948], [7.512, 0.416, 11.179], [12.368, 4.318, 5.103], [11.954, 11.7, 10.127], [7.833, 9.476, 13.765], [13.713, 8.48, 2.203], [3.315, 11.739, 2.543], [7.548, 0.021, 3.898], [3.414, 0.846, 3.211], [11.622, 1.319, 10.846], [6.566, 9.398, 6.571], [8.509, 9.241, 5.331], [0.967, 14.001, 14.424], [8.753, 3.418, 10.744], [2.004, 10.145, 0.193], [0.184, 6.595, 10.788], [4.489, 8.695, 3.862], [12.547, 11.636, 3.904], [5.164, 6.407, 4.294], [0.87, 6.498, 14.449], [6.73, 6.632, 0.872], [11.407, 12.709, 0.068], [3.923, 2.679, 5.654], [7.575, 1.657, 5.645], [4.144, 13.686, 8.385], [13.155, 14.276, 11.733], [11.693, 8.687, 3.417], [10.52, 6.606, 7.197], [3.544, 2.517, 9.351], [10.441, 2.502, 13.779], [10.694, 0.993, 2.791], [11.492, 5.095, 8.726], [2.035, 3.753, 2.954], [7.811, 4.802, 14.397], [6.875, 3.738, 9.247], [0.264, 3.683, 7.76], [10.175, 3.658, 4.957], [5.127, 10.518, 9.818], [14.349, 3.77, 1.949], [7.586, 0.363, 8.784], [10.948, 9.891, 8.987], [6.043, 3.216, 4.826], [9.656, 13.282, 13.172], [10.083, 5.277, 10.61], [6.277, 11.058, 2.158], [9.209, 11.517, 5.391], [0.92, 7.936, 12.577], [4.19, 0.724, 0.984], [6.446, 1.352, 0.65], [6.272, 3.192, 13.663], [11.779, 9.643, 13.433], [3.928, 13.228, 4.289], [2.088, 11.603, 11.091], [2.295, 6.049, 9.794], [13.079, 0.789, 3.159], [13.224, 5.41, 3.151], [1.045, 8.791, 7.656], [1.434, 0.257, 6.458], [1.525, 9.997, 5.667], [0.474, 1.062, 12.773], [3.829, 3.999, 7.642], [10.864, 7.607, 12.703], [12.54, 13.783, 4.85], [3.978, 11.436, 7.917], [0.984, 12.076, 3.237], [0.46, 13.02, 7.734], [5.677, 10.0, 0.044]], "Te": [[9.782, 13.747, 8.192], [13.503, 10.459, 11.733], [6.862, 6.232, 8.986], [7.549, 10.155, 8.918], [12.52, 3.969, 13.444], [8.591, 11.174, 12.022], [6.677, 12.446, 5.098], [10.171, 12.101, 2.419]]}}, "run_times": ["melt and quench on a learned NEP in LAMMPS, and an anneal on PET-MAD-S 1.6, 6 runs (97 to 103 atoms): 696 to 1,310 s each on 4 vCPUs (AMD EPYC, Intel Xeon).", "r²SCAN+rVV10 relaxation in VASP, 6 runs (97 to 103 atoms): 958 to 2,122 s each on 16 vCPUs (AMD EPYC, Intel Xeon).", "a step, with no result, 3 runs: 100 to 103 s each on 16 vCPUs (AMD EPYC, Intel Xeon).", "r²SCAN+rVV10 elastic constants in VASP, 5 runs (97 to 103 atoms): 1,033 to 1,589 s each on 16 vCPUs (AMD EPYC, Intel Xeon).", "HSE06 levels in VASP, 3 runs (97 to 102 atoms): 187 to 270 s each on 16 vCPUs (AMD EPYC, Intel Xeon).", "r²SCAN optical spectrum in VASP, 3 runs (97 to 102 atoms): 738 to 862 s each on 16 vCPUs (AMD EPYC, Intel Xeon)."]}